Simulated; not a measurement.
{"formula": "CeCdBr6", "space_group": "C2/m", "property": "electric field gradients and quadrupole couplings", "method": {"name": "r²SCAN+rVV10", "program": "dft", "known_error": "In our tests on 74 crystals, 83 quadrupole couplings of various elements lay typically 10% from the measured ones, and within 25% four times in five, though small ones can be far off."}, "notes": ["The gradients are for atoms at rest. Vzz is the tensor's principal value of largest size. A coupling is the size of eQVzz/h, for the isotope's tabulated quadrupole moment Q (Stone, IAEA, INDC(NDS)-0833, 2021). A site's number counts its element's sites in the structure's order.", "Spin–orbit coupling is left out, which can move the gradients at and beside Ce. In our tests it moved some heavy elements' by next to nothing, and Bi's in Bi₂Se₃ by over half.", "The remaining notes are on the crystal's structure and ground state.", "r²SCAN leaves the 4f electron of trivalent Ce at the Fermi level, which can make an insulator a metal. A partly filled 4f shell has several states in r²SCAN, and a calculation can end in one that is up to 0.1 eV per atom above the lowest.", "The gap of a halide in r²SCAN+rVV10 is typically 25 to 35% too narrow, by our tests."], "caution": "The crystal's structure or ground state is in some doubt; see the notes after the results.", "values": {"sites": {"Ce": {"Vzz_1e21_V_per_m2": 2.39, "asymmetry": 0.12}, "Cd": {"Vzz_1e21_V_per_m2": 5.74, "asymmetry": 0.04}, "Br1": {"Vzz_1e21_V_per_m2": 19.8, "asymmetry": 0.03, "Vzz_axis": "along its bonds to Cd and Ce", "isotope": "79Br", "quadrupole_coupling_size_MHz": 148, "highest_NQR_line_MHz": 73.8}, "Br2": {"Vzz_1e21_V_per_m2": -15.0, "asymmetry": 0.69, "Vzz_axis": "at 90° to its shortest bond (to Cd)", "isotope": "79Br", "quadrupole_coupling_size_MHz": 112, "highest_NQR_line_MHz": 60.4}}}, "structure": {"cell": {"a": 6.841, "b": 11.695, "c": 6.841, "beta": 109.22}, "sites": [["Ce", "2a", 0, 0, 0], ["Cd", "2d", 0, 0.5, 0.5], ["Br", "4i", 0.2467, 0, 0.7537], ["Br", "8j", 0.245, 0.3335, 0.7449]], "relaxed_in": "r²SCAN+rVV10", "starting_structure": "a calculated one from the Alexandria database"}, "ground_state": {"method": "r²SCAN+rVV10", "program": "dft", "energy_above_hull_meV_per_atom": 49, "magnetic_order": "none"}, "notes_on_the_results": {"notes": ["By Löwdin's projections, Br1's p orbital along the axis of Vzz holds 1.69 electrons, and the two across it 1.85 each on average; Br2's p orbital along the axis of Vzz holds 1.87 electrons, and the two across it 1.75 each on average. These counts move charge from anions to cations, so they compare only between sites with like neighbours, and to about 0.03 electron. In our tests an imbalance of under 0.2 electron followed the gradient poorly.", "The remaining notes are on the crystal's structure and ground state.", "Its Ce comes out tetravalent, with no moment, which is doubtful in a compound without N, O, F or Cl: in our tests Ce was trivalent in all 30 such compounds that had a gap and a measured structure, though most of their formulas ask for that. So the real crystal, if it exists, may have moments on Ce, and then a narrower gap or none, whatever the method's usual error."]}, "run_times": {"this_property": ["r²SCAN+rVV10 single point with electric field gradients (8 atoms, 180 k-points): 2.5 min on 4 vCPUs (Intel Xeon).", "r²SCAN+rVV10 single point (8 atoms, 180 k-points): 1.7 min on 4 vCPUs (Intel Xeon).", "Together these used 17 vCPU-minutes."]}}